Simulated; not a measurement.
{"material": "amorphous SiO₂/largely crystalline HfO₂ with an oxide layer of 75% Cs and 25% Ga", "family": "dipole layers between amorphous silica and largely crystalline hafnia", "design": {"dopant": "Ga", "codopant": "Cs", "share": 75}, "added_cations_1e14_per_cm2": {"Cs": 5.44, "Ga": 1.81}, "method": "Learned potentials made this structure. NEP89 quenched the two films, and PET-MAD relaxed them, and then, with every mass set to 25 u, melted the middle of the stack at 5000 K, held it at 3200 K for 4.5 ps, cooled it to 1400 K in 9 ps and then to 100 K, and relaxed it. r²SCAN at 500 eV (PAW, Γ point, dipole correction) then relaxed it for up to 12 steps, towards 0.12 eV/Å. Atoms tagged 0 stayed where the potentials put them, and those tagged 2 moved as one body. The undoped stacks' and crystalline oxides' values were calculated beforehand in the DFT code, with the same PAW files. A threshold shift is the vacuum step of a blank, which is the same stack with a layer of HfO₂, less this stack's.", "check_against_measurements": "This method missed its check: for six elements, differences between mean shifts were 0.32 V off, where 0.25 was allowed and predicting no change gives 0.44. That supports a large change's direction, and not its size. The other quantities are unchecked. No measured shift was compared for Cs. No measured shift was compared for Ga.", "limits": "There is no silicon channel, gate metal or fixed charge, and the layer was put at the interface by hand. The potentials have no explicit long-range electrostatics. PET-MAD's energies favour large dipoles more than r²SCAN's do, so it probably exaggerates differences between layers. The slab's free faces can set its gap. The melt's height is fixed by an assumed volume for each oxide, which the added thickness mostly repeats.", "note": "This is one small glass. Its step scatters from glass to glass by 0.6 to 1.2 V, depending on the layer, so only the mean of many is a prediction. A state's shares are as the DFT code divides it among the atoms, and another division would give other shares.", "zero_of_the_shifts": "The blank only adds HfO₂ to HfO₂, which should shift nothing, yet its vacuum step lies 0.26 ± 0.05 V from that of the stack with no layer, for an unknown cause. So the zero of these shifts is unsure by about that much, and those from the blank were mostly more negative than the measured ones.", "threshold_shift_of_all_cells_V": {"mean": -1.679, "standard_error": 0.126, "cells": 123, "mean_from_the_stack_with_no_layer": -1.419}, "r2SCAN": {"vacuum_step_hafnia_less_silica_eV": 0.153, "slab_gap_eV": 3.48, "highest_filled_state_shares": {"O": 0.95, "Si": 0.0, "Hf": 0.05, "Ga": 0.0, "Cs": 0.0}, "lowest_empty_state_shares": {"O": 0.44, "Si": 0.07, "Hf": 0.18, "Ga": 0.01, "Cs": 0.31}, "threshold_shift_V": -1.78, "largest_force_left_eV_per_angstrom": 0.071, "dopants": {"Cs": {"effective_coordination_number": 4.95, "oxygen_bond_angstrom": 2.993, "share_of_its_oxygens_on_Si": 0.46, "share_of_its_oxygens_on_Hf": 0.62}, "Ga": {"effective_coordination_number": 3.96, "oxygen_bond_angstrom": 1.849, "share_of_its_oxygens_on_Si": 0.0, "share_of_its_oxygens_on_Hf": 1.0}}, "Si_O_Si_bridges": 46, "oxygens_on_one_Si": 4, "O_O_bonds": 0}, "structure_from_the_learned_potentials": {"cell_angstrom": [10.5, 10.5, 30.0], "elements": "O O O Si O Si Si Si O O O O O O Si O Si Si O O O O O O Si O Si O O Si Si Si O Si O O O Si Si O O O O O O O O Si O O O Si O Si O O O O O O Si O Si O Si O Si O Si O Si O O O O O O O Hf O O O O O O Hf Hf Hf O Hf O Hf O O Hf O O O O O O O O O O Hf O O Hf O O O O Hf O Hf Hf O O O O Hf O Hf O O Hf O O O Hf Hf O O Hf Hf Hf Hf O Hf Hf O O Hf Ga Cs O O Cs O Cs Ga O O Cs Cs Cs O", "tags": "10100011111111100111100011000101010111110011101110101110000000100111000011211211212212221111122212121121122211221111222221211221111121222221222111111111111111", "positions_angstrom": [[5.806, 7.952, 11.486], [4.009, 0.845, 5.781], [1.086, 1.549, 12.168], [4.506, 9.771, 5.896], [3.148, 3.468, 6.248], [2.521, 4.906, 6.845], [3.146, 5.097, 9.796], [9.067, 3.011, 9.363], [5.636, 0.16, 12.381], [10.067, 6.046, 11.528], [9.683, 3.012, 13.305], [10.367, 9.229, 12.265], [1.654, 5.359, 10.3], [8.393, 7.511, 12.655], [5.263, 1.717, 11.996], [4.399, 2.02, 8.141], [7.486, 9.611, 6.087], [3.983, 2.134, 9.671], [3.724, 1.749, 12.552], [2.859, 1.084, 10.203], [7.804, 9.794, 11.784], [7.993, 0.663, 5.946], [10.472, 0.589, 6.331], [8.596, 8.468, 5.673], [6.262, 9.543, 11.355], [6.288, 5.368, 10.612], [9.773, 7.464, 6.229], [3.448, 8.718, 5.185], [9.188, 4.302, 8.358], [2.493, 0.912, 11.784], [3.411, 1.947, 6.844], [9.034, 6.007, 12.799], [0.634, 7.739, 5.34], [0.283, 2.987, 12.136], [2.069, 1.305, 7.502], [2.457, 9.848, 12.184], [1.713, 7.316, 12.367], [8.969, 8.684, 11.686], [1.013, 6.618, 11.066], [7.731, 3.224, 10.29], [2.666, 6.396, 6.137], [0.243, 10.16, 8.726], [9.068, 8.462, 10.081], [3.572, 3.606, 10.211], [1.325, 4.095, 12.812], [9.349, 5.873, 6.156], [5.902, 9.847, 9.817], [1.347, 8.854, 12.909], [1.023, 7.837, 9.979], [8.902, 1.745, 8.224], [5.367, 1.801, 10.406], [9.834, 4.478, 6.87], [3.97, 6.293, 10.524], [7.002, 4.121, 11.421], [10.245, 2.986, 10.524], [1.863, 9.152, 7.025], [10.144, 7.732, 7.806], [6.03, 9.548, 5.314], [9.42, 3.087, 6.065], [0.948, 4.583, 7.019], [9.185, 1.55, 6.624], [3.348, 5.159, 8.202], [5.504, 6.77, 10.347], [7.209, 9.273, 7.65], [2.166, 7.961, 5.911], [6.1, 3.074, 12.411], [10.383, 8.602, 9.127], [7.872, 4.917, 12.513], [1.078, 0.036, 7.386], [4.611, 9.432, 7.494], [5.838, 8.989, 8.448], [5.655, 7.423, 8.837], [9.99, 4.112, 16.977], [2.778, 8.083, 20.191], [1.692, 4.284, 24.763], [5.98, 4.252, 21.132], [5.704, 7.784, 21.1], [4.131, 0.775, 24.813], [9.375, 0.529, 19.079], [0.448, 0.838, 21.151], [1.727, 2.537, 22.806], [9.78, 0.903, 17.138], [1.691, 0.784, 24.759], [6.944, 7.778, 24.764], [8.19, 0.729, 20.844], [5.569, 4.278, 23.29], [0.321, 4.28, 23.287], [8.237, 6.027, 24.387], [0.792, 4.282, 20.966], [7.423, 2.642, 20.698], [3.556, 7.214, 17.585], [1.742, 6.214, 20.635], [1.908, 5.381, 15.652], [4.134, 4.277, 24.814], [5.568, 0.776, 23.291], [9.382, 0.78, 24.815], [0.502, 7.711, 21.206], [1.729, 9.528, 22.805], [0.949, 2.578, 18.8], [9.385, 4.279, 24.813], [0.336, 9.637, 19.047], [3.615, 2.805, 20.211], [9.7, 2.532, 22.997], [8.796, 2.597, 19.13], [5.954, 6.03, 19.061], [8.235, 9.526, 24.389], [9.705, 9.532, 23.0], [4.452, 2.526, 23.0], [4.522, 7.575, 19.342], [5.961, 2.503, 19.078], [6.979, 6.029, 22.804], [9.703, 6.029, 22.994], [8.633, 5.798, 18.908], [4.771, 4.293, 19.41], [8.238, 7.854, 20.767], [9.904, 4.352, 19.163], [8.234, 2.529, 24.39], [4.454, 9.526, 22.997], [6.98, 9.523, 22.806], [6.944, 4.281, 24.76], [1.693, 7.777, 24.757], [4.655, 0.98, 19.66], [1.73, 6.025, 22.801], [7.089, 9.425, 20.58], [1.147, 5.717, 18.738], [4.454, 6.026, 22.997], [0.318, 0.782, 23.29], [2.752, 0.47, 20.038], [5.696, 0.759, 21.214], [3.833, 4.353, 17.656], [1.412, 9.493, 20.649], [1.72, 2.359, 20.602], [9.385, 7.777, 24.81], [7.937, 9.769, 18.761], [0.321, 7.778, 23.285], [5.572, 7.776, 23.29], [2.985, 6.026, 24.386], [2.984, 2.528, 24.388], [4.134, 7.776, 24.814], [7.418, 6.074, 20.588], [2.985, 9.525, 24.388], [6.977, 2.527, 22.807], [6.941, 0.777, 24.76], [0.527, 4.278, 14.71], [0.243, 2.425, 17.047], [2.262, 10.005, 16.852], [9.63, 5.762, 14.261], [8.555, 4.328, 20.931], [3.929, 3.03, 15.173], [1.39, 8.948, 14.467], [3.931, 7.194, 14.326], [2.532, 5.66, 17.381], [5.184, 9.568, 19.132], [3.618, 5.733, 20.222], [9.124, 0.479, 14.437], [9.644, 7.737, 17.098], [7.281, 4.506, 16.558], [1.183, 2.513, 15.492]]}, "structure_after_r2SCAN": {"cell_angstrom": [10.5, 10.5, 30.0], "elements": "O O O Si O Si Si Si O O O O O O Si O Si Si O O O O O O Si O Si O O Si Si Si O Si O O O Si Si O O O O O O O O Si O O O Si O Si O O O O O O Si O Si O Si O Si O Si O Si O O O O O O O Hf O O O O O O Hf Hf Hf O Hf O Hf O O Hf O O O O O O O O O O Hf O O Hf O O O O Hf O Hf Hf O O O O Hf O Hf O O Hf O O O Hf Hf O O Hf Hf Hf Hf O Hf Hf O O Hf Ga Cs O O Cs O Cs Ga O O Cs Cs Cs O", "tags": "10100011111111100111100011000101010111110011101110101110000000100111000011211211212212221111122212121121122211221111222221211221111121222221222111111111111111", "positions_angstrom": [[5.808, 7.946, 11.466], [4.009, 0.845, 5.781], [1.068, 1.444, 12.054], [4.506, 9.771, 5.896], [3.148, 3.468, 6.248], [2.521, 4.906, 6.845], [3.145, 5.068, 9.79], [9.064, 3.0, 9.344], [5.663, 0.165, 12.366], [10.038, 6.04, 11.387], [9.729, 2.961, 13.206], [10.39, 9.194, 12.243], [1.636, 5.362, 10.183], [8.424, 7.472, 12.637], [5.264, 1.711, 11.972], [4.399, 2.02, 8.141], [7.486, 9.611, 6.087], [3.982, 2.104, 9.669], [3.714, 1.714, 12.49], [2.903, 0.998, 10.162], [7.814, 9.759, 11.769], [7.993, 0.663, 5.946], [10.472, 0.589, 6.331], [8.596, 8.468, 5.673], [6.274, 9.534, 11.343], [6.316, 5.368, 10.609], [9.773, 7.464, 6.229], [3.448, 8.718, 5.185], [9.188, 4.302, 8.358], [2.497, 0.839, 11.741], [3.411, 1.947, 6.844], [9.098, 5.973, 12.724], [0.634, 7.739, 5.34], [0.314, 2.909, 12.03], [2.069, 1.305, 7.502], [2.49, 9.782, 12.167], [1.713, 7.25, 12.291], [8.988, 8.655, 11.676], [1.006, 6.595, 10.985], [7.743, 3.221, 10.285], [2.666, 6.396, 6.137], [0.243, 10.16, 8.726], [9.071, 8.454, 10.067], [3.537, 3.567, 10.196], [1.374, 4.035, 12.559], [9.349, 5.873, 6.156], [5.905, 9.853, 9.81], [1.371, 8.776, 12.872], [1.049, 7.851, 9.935], [8.902, 1.745, 8.224], [5.384, 1.809, 10.387], [9.834, 4.478, 6.87], [3.986, 6.246, 10.529], [7.022, 4.114, 11.418], [10.266, 2.925, 10.435], [1.863, 9.152, 7.025], [10.144, 7.732, 7.806], [6.03, 9.548, 5.314], [9.42, 3.087, 6.065], [0.948, 4.583, 7.019], [9.185, 1.55, 6.624], [3.348, 5.159, 8.202], [5.509, 6.753, 10.34], [7.209, 9.273, 7.65], [2.166, 7.961, 5.911], [6.106, 3.066, 12.399], [10.384, 8.607, 9.124], [7.891, 4.903, 12.515], [1.078, 0.036, 7.386], [4.611, 9.432, 7.494], [5.838, 8.989, 8.448], [5.655, 7.423, 8.837], [10.26, 3.945, 16.508], [3.126, 7.954, 19.76], [2.039, 4.158, 24.31], [6.33, 4.125, 20.676], [6.049, 7.662, 20.647], [4.478, 0.649, 24.36], [9.744, 0.391, 18.696], [0.773, 0.714, 20.679], [2.074, 2.412, 22.353], [10.178, 0.736, 16.752], [2.038, 0.658, 24.306], [7.291, 7.653, 24.311], [8.531, 0.6, 20.425], [5.916, 4.152, 22.837], [0.668, 4.155, 22.834], [8.584, 5.901, 23.934], [1.123, 4.157, 20.534], [7.752, 2.503, 20.248], [3.895, 7.137, 17.154], [2.088, 6.095, 20.213], [2.17, 5.342, 15.324], [4.481, 4.151, 24.361], [5.915, 0.65, 22.838], [9.729, 0.654, 24.362], [0.848, 7.589, 20.757], [2.076, 9.403, 22.352], [1.286, 2.508, 18.378], [9.732, 4.153, 24.36], [0.697, 9.494, 18.618], [3.953, 2.688, 19.753], [10.047, 2.406, 22.544], [9.134, 2.454, 18.695], [6.293, 5.914, 18.611], [8.582, 9.401, 23.936], [10.052, 9.406, 22.547], [4.799, 2.401, 22.547], [4.869, 7.46, 18.912], [6.286, 2.38, 18.604], [7.326, 5.904, 22.351], [10.05, 5.904, 22.541], [8.963, 5.662, 18.459], [5.115, 4.18, 18.986], [8.576, 7.732, 20.315], [10.217, 4.214, 18.772], [8.581, 2.403, 23.937], [4.801, 9.4, 22.544], [7.327, 9.398, 22.353], [7.29, 4.155, 24.307], [2.04, 7.652, 24.304], [4.993, 0.858, 19.213], [2.077, 5.9, 22.348], [7.428, 9.301, 20.135], [1.465, 5.593, 18.325], [4.801, 5.901, 22.544], [0.665, 0.657, 22.837], [3.098, 0.363, 19.622], [6.042, 0.658, 20.753], [4.158, 4.3, 17.244], [1.77, 9.361, 20.218], [2.071, 2.236, 20.174], [9.732, 7.651, 24.357], [8.29, 9.66, 18.326], [0.668, 7.652, 22.832], [5.919, 7.65, 22.837], [3.332, 5.9, 23.933], [3.331, 2.402, 23.936], [4.481, 7.65, 24.361], [7.754, 5.958, 20.142], [3.332, 9.4, 23.935], [7.324, 2.401, 22.354], [7.288, 0.652, 24.307], [0.747, 4.224, 14.544], [0.582, 2.273, 16.649], [2.649, 9.946, 16.534], [9.806, 5.726, 14.12], [8.898, 4.197, 20.489], [4.31, 2.622, 15.184], [1.428, 8.8, 14.424], [4.116, 7.038, 14.071], [2.854, 5.597, 17.015], [5.529, 9.451, 18.682], [3.965, 5.618, 19.79], [8.93, 0.524, 14.326], [10.036, 7.67, 16.671], [7.541, 4.697, 16.069], [1.569, 2.446, 15.136]]}, "run_times": ["melt and quench of 2 cells with the learned potential PET-MAD, 64 runs (158 atoms): 3,193 to 6,081 s each on 4 vCPUs (AMD EPYC).", "r²SCAN relaxation, 125 runs (158 atoms): 126 to 1,366 s each on 16 vCPUs (AMD EPYC, Intel Xeon).", "HSE06 single point, 4 runs (158 atoms): 643 to 978 s each on 16 vCPUs (AMD EPYC, Intel Xeon)."]}